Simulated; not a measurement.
{"formula": "K2Li2NpO4", "space_group": "C2/m", "property": "orbital make-up of the electronic states", "method": {"name": "r²SCAN+U (U = 1 eV on Np), with Löwdin's projections of the states", "program": "dft", "known_error": "We haven't tested it with a U on an f shell, and without a U another choice of orbitals often changes a share by 10 to 60% of itself, and typically moves a centre by 0.1 eV, or by 0.3 for an early metal's d and 0.7 for a metal's p."}, "notes": ["The DFT code projects the states on free atoms' orbitals, made orthogonal by Löwdin's method, and our own script averages over energy, so counts and shares are approximate.", "A shell's centre is the mean energy of the middle 80% of its filled states, over all its element's atoms, and its marks are the means around their 10% and 90% points. Its count includes its share of the bonds, so a formally empty shell has one too.", "What a shell has below the lowest energy that is counted, as in the 2s bands of N, O and F, is left out, so its count can be short.", "Energies are from the valence-band top, and states are counted down to −12 eV, or −17 for K 3p. A shell may have gaps between its marks, so its centre is a mean and needn't be a level. Weight in a distant band can pull a mark far out, and the centre too.", "The U lowers the filled states of the shell that it acts on and raises the empty ones, so these figures depend on its size.", "In reality the 5f states of Np are much changed by spin–orbit coupling and by correlation, which are left out, so their figures are only a rough guide.", "The shares of the highest filled and the lowest empty state are means over any states that are degenerate with them. Those within 0.3 eV can differ, since a flatter band nearby can outweigh that state.", "The rest of the states lies in shells that aren't named, such as most elements' outer s, or in no orbital, as between the atoms. Most metals' empty p shells aren't projected on, so their neighbours' counts and shares take in part of that weight.", "The d shell of Np is wide enough to take in part of the neighbours' states, so its weight in the filled states can be too high.", "The remaining notes are on the crystal's structure and ground state.", "The ground state's moments on neptunium are the spins alone, without the orbital moments that spin–orbit coupling brings. The real moments on neptunium, and their order, may be quite different, or they may vanish.", "With spin–orbit coupling a gap in r²SCAN+U is usually too narrow, so it needn't be nearer the real one than the gap without.", "r²SCAN+U can choose the wrong magnetic order, or give one to a crystal that really has none."], "caution": "The crystal's structure or ground state is in some doubt; see the notes after the results.", "values": {"filled_shells": {"K 3p": {"electrons_per_atom": 5.9, "centre_eV": -14.44, "lower_mark_eV": -14.7, "upper_mark_eV": -14.2}, "Np 6d": {"electrons_per_atom": 1.5, "centre_eV": -3.85, "lower_mark_eV": -4.4, "upper_mark_eV": -2.8}, "Np 5f": {"electrons_per_atom": 3.8, "centre_eV": -1.04, "lower_mark_eV": -3.2, "upper_mark_eV": -0.1}, "O 2p": {"electrons_per_atom": 5.0, "centre_eV": -3.01, "lower_mark_eV": -4.1, "upper_mark_eV": -2.1}}, "shares_within_0.3_eV_of_the_valence_band_top_percent": {"Np 5f": 79, "O 2p": 19, "the rest": 2}, "shares_within_0.3_eV_of_the_conduction_band_bottom_percent": {"Np 5f": 89, "O 2p": 5, "Np 6d": 3, "the rest": 3}, "shares_of_the_highest_filled_state_percent": {"Np 5f": 80, "O 2p": 19, "the rest": 1}, "shares_of_the_lowest_empty_state_percent": {"Np 5f": 87, "Np 6d": 6, "O 2p": 4, "the rest": 4}, "other_spins_edge_below_the_valence_band_top_eV": 1.8, "other_spins_edge_above_the_conduction_band_bottom_eV": 0.37, "top_and_bottom_have_opposite_spins": false}, "structure": {"cell": {"a": 12.417, "b": 3.49, "c": 6.46, "beta": 112.38}, "sites": [["K", "4i", 0.1399, 0, 0.5694], ["Li", "4i", 0.3165, 0, 0.0202], ["Np", "2a", 0, 0, 0], ["O", "4i", 0.1941, 0, 0.1359], ["O", "4i", 0.4828, 0, 0.2153]], "relaxed_in": "r²SCAN+U (U = 1 eV on Np)", "starting_structure": "a calculated one from the Alexandria database"}, "ground_state": {"method": "r²SCAN+U", "program": "dft", "energy_above_hull_meV_per_atom": 27, "magnetic_order": "ferromagnetic", "kind_of_order_is_decided_in_this_method": false}, "notes_on_the_results": {"notes": ["The highest energy at which K 3p holds most of the states is −14.11 eV, and the next band begins 9.45 eV above that.", "The remaining notes are on the crystal's structure and ground state.", "The magnetic order is undecided, since the lowest states are too close to rank with confidence.", "The electrons with a U may settle in several states, and this is the lowest that a search found in this cell."]}, "run_times": {"this_property": ["r²SCAN+U single point with density of states (9 atoms, 320 k-points, 2,890-point k-mesh for the density of states, spin-polarised): 1.9 min on 16 vCPUs (Intel Xeon)."]}}